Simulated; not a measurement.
{"material": "amorphous SiO₂/largely crystalline HfO₂ with an oxide layer of 50% Ag and 50% Lu, at 10.9×10¹⁴ cations/cm²", "family": "thinner and thicker dipole layers between amorphous silica and largely crystalline hafnia", "design": {"dopant": "Lu", "codopant": "Ag", "share": 50, "cations": 12}, "added_cations_1e14_per_cm2": {"Ag": 5.44, "Lu": 5.44}, "method": "Learned potentials made this structure. NEP89 quenched the two films, and PET-MAD relaxed them, and then, with every mass set to 25 u, melted the middle of the stack at 5000 K, held it at 3200 K for 4.5 ps, cooled it to 1400 K in 9 ps and then to 100 K, and relaxed it. r²SCAN at 500 eV (PAW, Γ point, dipole correction) then relaxed it for up to 12 steps, towards 0.12 eV/Å. Atoms tagged 0 stayed where the potentials put them, and those tagged 2 moved as one body. The undoped stacks' and crystalline oxides' values were calculated beforehand in the DFT code, with the same PAW files. A threshold shift is the vacuum step of a blank, which is the same stack with a layer of HfO₂, less this stack's. The blank's layer has as many cations as this one. What HSE06 adds to the blank is taken from a blank with eight. No cell was tested for whether bonds still join the silica to the hafnia.", "check_against_measurements": "At this dose the method failed its check. With La, Al and Y, mean shifts from the blank were 0.37 V off, where predicting no shift gives 0.29, though the three came out in the measured order. From the stack with no layer, which wasn't the check's zero, they were 0.20 V off. The measured values were interpolated or scaled from other doses, and the other elements and quantities are unchecked at this one. No measured shift was compared for Ag. No measured shift was compared for Lu.", "limits": "There is no silicon channel, gate metal or fixed charge, and the layer was put at the interface by hand. The potentials have no explicit long-range electrostatics. PET-MAD's energies favour large dipoles more than r²SCAN's do, so it probably exaggerates differences between layers. The slab's free faces can set its gap. The melt's height is fixed by an assumed volume for each oxide, which the added thickness mostly repeats.", "note": "This is one small glass. Its step scatters from glass to glass by 0.6 to 1.2 V, depending on the layer, so only the mean of many is a prediction. A state's shares are as the DFT code divides it among the atoms, and another division would give other shares.", "zero_of_the_shifts": "The blank only adds HfO₂ to HfO₂, which should shift nothing, yet its vacuum step lies 0.41 ± 0.05 V from that of the stack with no layer, for an unknown cause. So the zero of these shifts is unsure by about that much, and those from the blank were mostly more negative than the measured ones.", "threshold_shift_of_all_cells_V": {"mean": -1.001, "standard_error": 0.092, "cells": 122, "mean_from_the_stack_with_no_layer": -0.573}, "r2SCAN": {"vacuum_step_hafnia_less_silica_eV": -1.104, "slab_gap_eV": 2.287, "highest_filled_state_shares": {"Si": 0.02, "O": 0.44, "Hf": 0.0, "Lu": 0.01, "Ag": 0.53}, "lowest_empty_state_shares": {"Si": 0.04, "O": 0.35, "Hf": 0.0, "Lu": 0.01, "Ag": 0.6}, "threshold_shift_V": -0.621, "largest_force_left_eV_per_angstrom": 0.083, "dopants": {"Ag": {"effective_coordination_number": 2.37, "oxygen_bond_angstrom": 2.239, "share_of_its_oxygens_on_Si": 0.92, "share_of_its_oxygens_on_Hf": 0.08}, "Lu": {"effective_coordination_number": 5.35, "oxygen_bond_angstrom": 2.196, "share_of_its_oxygens_on_Si": 0.41, "share_of_its_oxygens_on_Hf": 0.63}}, "Si_O_Si_bridges": 41, "oxygens_on_one_Si": 14, "O_O_bonds": 0}, "structure_from_the_learned_potentials": {"cell_angstrom": [10.5, 10.5, 30.0], "elements": "Si Si O O O O Si Si O Si Si Si O O Si O O O O O Si Si Si O Si Si O O Si Si O Si O O O O O Si Si O O O O O O O O O O O Si O Si O O O Si O O O Si O O O O O O O O Si Si O O O O O O O O Hf Hf O Hf Hf O O Hf O O Hf Hf O O O Hf O O O O O O O Hf O O Hf Hf Hf Hf O O Hf Hf O O O Hf Hf O O O O O O Hf O O Hf Hf O O O O Hf O O Hf O O O Hf O Hf O Lu O Ag O Ag O Lu Lu O Ag Lu Lu O O O O O Lu O O Ag Ag Ag O", "tags": "010100010111011111010101011000001110111100011011101101011010000110011010122222112222222112211212121211111112222112212221112122121212211111221111111111111111111111111111", "positions_angstrom": [[0.085, 1.847, 6.394], [0.829, 7.786, 9.097], [5.733, 1.923, 9.057], [3.734, 1.575, 11.652], [9.48, 2.924, 5.763], [9.494, 8.159, 6.334], [8.336, 3.964, 6.39], [8.386, 9.12, 14.482], [6.788, 7.422, 6.104], [2.531, 2.277, 10.793], [6.81, 1.52, 10.205], [4.797, 0.386, 11.886], [6.843, 3.628, 5.815], [3.453, 2.211, 16.912], [4.422, 7.994, 11.425], [3.006, 4.718, 15.037], [5.908, 7.812, 11.997], [8.799, 7.716, 15.249], [8.656, 5.58, 6.286], [7.192, 5.97, 13.171], [0.212, 9.227, 6.685], [0.064, 3.602, 11.72], [4.4, 2.756, 8.662], [10.096, 2.525, 12.806], [8.275, 7.118, 6.766], [9.089, 7.104, 9.672], [10.272, 8.157, 10.389], [4.267, 8.167, 5.323], [3.259, 9.254, 6.073], [3.869, 7.798, 8.441], [1.657, 8.867, 5.962], [5.261, 3.991, 6.076], [8.312, 9.233, 20.807], [10.289, 5.133, 12.197], [3.981, 9.488, 11.978], [4.216, 2.88, 5.451], [6.036, 0.184, 10.805], [6.547, 2.178, 13.158], [6.707, 4.893, 14.259], [3.46, 3.27, 9.844], [1.594, 2.156, 5.845], [10.28, 0.24, 6.198], [2.362, 7.375, 8.869], [4.657, 8.012, 9.81], [1.55, 1.211, 10.211], [8.092, 7.309, 8.386], [8.284, 1.536, 9.488], [5.5, 0.914, 13.253], [7.997, 4.474, 15.103], [3.715, 9.208, 7.644], [9.3, 7.49, 16.802], [8.123, 6.789, 10.898], [5.203, 6.975, 6.002], [5.626, 5.518, 15.349], [8.313, 3.641, 7.971], [9.582, 10.21, 14.411], [7.373, 7.276, 12.26], [0.012, 2.103, 7.996], [10.393, 6.433, 8.858], [4.516, 6.73, 7.442], [3.172, 1.799, 6.122], [5.078, 5.465, 5.376], [3.427, 1.845, 7.733], [1.73, 3.434, 11.644], [9.921, 3.462, 10.192], [3.462, 0.288, 5.566], [4.916, 3.97, 7.689], [5.895, 3.655, 13.553], [6.93, 2.423, 11.566], [9.313, 2.744, 8.864], [4.028, 5.852, 15.564], [0.502, 9.185, 8.304], [0.63, 4.165, 18.485], [4.407, 4.136, 22.864], [1.93, 2.381, 24.622], [4.739, 5.886, 24.676], [9.989, 2.379, 24.677], [1.93, 5.883, 24.623], [0.835, 2.222, 16.643], [2.235, 0.612, 17.14], [3.296, 9.383, 23.149], [7.179, 9.384, 24.621], [5.884, 7.632, 24.251], [0.633, 4.128, 24.252], [4.407, 0.634, 22.865], [1.879, 7.634, 22.663], [0.632, 7.629, 24.25], [5.815, 9.432, 20.813], [5.828, 0.36, 18.693], [0.635, 0.629, 24.252], [8.547, 9.382, 23.149], [3.121, 5.86, 20.936], [5.751, 5.823, 20.804], [9.659, 0.63, 22.864], [4.772, 2.386, 18.537], [7.129, 7.629, 22.663], [2.96, 2.406, 21.135], [1.93, 9.381, 24.622], [8.93, 8.931, 17.533], [7.181, 5.884, 24.623], [8.49, 3.816, 18.983], [3.1, 9.381, 20.955], [7.032, 4.06, 20.515], [8.759, 2.22, 16.777], [5.781, 2.371, 20.357], [1.573, 7.605, 20.578], [1.804, 4.026, 20.497], [3.296, 5.885, 23.149], [5.882, 0.632, 24.251], [4.738, 9.382, 24.676], [7.177, 2.381, 24.621], [4.345, 9.374, 19.295], [9.716, 9.54, 19.346], [9.99, 5.88, 24.674], [1.879, 4.132, 22.666], [5.515, 7.63, 18.992], [8.546, 2.379, 23.15], [8.547, 5.88, 23.149], [4.736, 2.386, 24.677], [8.502, 0.767, 19.005], [0.544, 2.346, 20.292], [8.155, 8.506, 12.969], [9.657, 4.128, 22.865], [10.491, 7.682, 19.258], [3.296, 2.384, 23.149], [7.129, 0.631, 22.665], [3.661, 5.862, 17.179], [5.882, 4.133, 24.252], [10.048, 2.345, 18.374], [7.127, 4.134, 22.666], [0.675, 5.726, 20.763], [1.879, 0.634, 22.664], [9.658, 7.631, 22.862], [6.769, 7.592, 20.637], [0.67, 0.415, 18.561], [0.618, 9.539, 20.813], [7.006, 0.699, 20.508], [5.813, 4.409, 18.705], [4.408, 7.634, 22.862], [9.989, 9.38, 24.676], [1.82, 0.739, 20.574], [8.476, 6.26, 17.502], [4.341, 5.884, 19.275], [3.252, 0.818, 19.11], [2.234, 3.932, 16.94], [3.651, 9.556, 17.367], [5.222, 8.806, 15.104], [2.868, 7.616, 19.002], [0.231, 10.298, 10.984], [6.122, 2.39, 17.077], [9.706, 5.679, 19.231], [7.293, 0.612, 17.031], [0.366, 7.051, 16.643], [1.12, 9.29, 13.68], [7.4, 4.124, 17.117], [2.333, 7.94, 16.752], [7.133, 9.754, 15.302], [7.668, 1.839, 14.207], [3.435, 6.88, 11.943], [1.654, 9.793, 15.803], [8.248, 5.967, 20.836], [9.635, 1.838, 14.703], [3.62, 7.351, 15.099], [3.257, 3.984, 18.985], [9.867, 5.913, 14.198], [3.602, 4.534, 12.764], [1.479, 6.338, 12.12], [8.157, 2.373, 21.127]]}, "structure_after_r2SCAN": {"cell_angstrom": [10.5, 10.5, 30.0], "elements": "Si Si O O O O Si Si O Si Si Si O O Si O O O O O Si Si Si O Si Si O O Si Si O Si O O O O O Si Si O O O O O O O O O O O Si O Si O O O Si O O O Si O O O O O O O O Si Si O O O O O O O O Hf Hf O Hf Hf O O Hf O O Hf Hf O O O Hf O O O O O O O Hf O O Hf Hf Hf Hf O O Hf Hf O O O Hf Hf O O O O O O Hf O O Hf Hf O O O O Hf O O Hf O O O Hf O Hf O Lu O Ag O Ag O Lu Lu O Ag Lu Lu O O O O O Lu O O Ag Ag Ag O", "tags": "010100010111011111010101011000001110111100011011101101011010000110011010122222112222222112211212121211111112222112212221112122121212211111221111111111111111111111111111", "positions_angstrom": [[0.085, 1.847, 6.394], [0.82, 7.765, 9.051], [5.733, 1.923, 9.057], [3.786, 1.376, 11.615], [9.48, 2.924, 5.763], [9.494, 8.159, 6.334], [8.336, 3.964, 6.39], [8.768, 8.72, 14.312], [6.788, 7.422, 6.104], [2.59, 2.142, 10.8], [6.845, 1.42, 10.127], [4.889, 0.216, 11.821], [6.843, 3.628, 5.815], [4.024, 1.626, 16.752], [4.6, 7.818, 11.382], [3.633, 4.164, 14.915], [6.087, 7.511, 11.896], [9.21, 7.315, 15.046], [8.656, 5.58, 6.286], [7.401, 5.69, 13.145], [0.212, 9.227, 6.685], [0.151, 3.506, 11.668], [4.4, 2.756, 8.662], [10.162, 2.337, 12.636], [8.275, 7.118, 6.766], [9.133, 6.985, 9.606], [10.271, 8.049, 10.354], [4.267, 8.167, 5.323], [3.259, 9.254, 6.073], [3.869, 7.798, 8.441], [1.657, 8.867, 5.962], [5.261, 3.991, 6.076], [8.911, 8.676, 20.611], [10.425, 5.016, 12.244], [4.162, 9.277, 11.99], [4.216, 2.88, 5.451], [6.073, 0.058, 10.673], [6.763, 1.862, 13.118], [7.185, 4.521, 14.209], [3.501, 3.201, 9.896], [1.594, 2.156, 5.845], [10.28, 0.24, 6.198], [2.362, 7.375, 8.869], [4.727, 7.958, 9.77], [1.584, 1.102, 10.198], [8.092, 7.309, 8.386], [8.303, 1.497, 9.394], [5.616, 0.701, 13.187], [8.531, 4.009, 14.897], [3.715, 9.208, 7.644], [9.746, 6.998, 16.563], [8.245, 6.43, 10.801], [5.203, 6.975, 6.002], [6.217, 5.063, 15.456], [8.313, 3.641, 7.971], [9.961, 9.818, 14.183], [7.551, 6.953, 12.178], [0.012, 2.103, 7.996], [10.426, 6.403, 8.725], [4.516, 6.73, 7.442], [3.172, 1.799, 6.122], [5.078, 5.465, 5.376], [3.427, 1.845, 7.733], [1.808, 3.309, 11.655], [9.952, 3.475, 10.165], [3.462, 0.288, 5.566], [4.916, 3.97, 7.689], [6.244, 3.346, 13.587], [7.068, 2.202, 11.536], [9.313, 2.744, 8.864], [4.59, 5.325, 15.508], [0.502, 9.185, 8.304], [1.203, 3.649, 18.313], [5.013, 3.578, 22.686], [2.536, 1.823, 24.444], [5.345, 5.328, 24.498], [10.595, 1.821, 24.499], [2.536, 5.326, 24.445], [1.393, 1.667, 16.538], [2.778, 0.047, 16.982], [3.902, 8.825, 22.971], [7.785, 8.827, 24.443], [6.49, 7.074, 24.073], [1.239, 3.57, 24.074], [5.013, 0.076, 22.687], [2.485, 7.076, 22.486], [1.238, 7.072, 24.073], [6.404, 8.878, 20.647], [6.4, -0.191, 18.54], [1.241, 0.071, 24.074], [9.153, 8.824, 22.971], [3.708, 5.298, 20.773], [6.342, 5.283, 20.672], [10.265, 0.072, 22.686], [5.315, 1.835, 18.406], [7.735, 7.072, 22.486], [3.542, 1.848, 20.952], [2.536, 8.823, 24.444], [9.47, 8.403, 17.37], [7.787, 5.327, 24.446], [9.068, 3.305, 18.802], [3.691, 8.836, 20.788], [7.628, 3.514, 20.343], [9.285, 1.767, 16.602], [6.382, 1.821, 20.192], [2.171, 7.064, 20.407], [2.377, 3.478, 20.33], [3.902, 5.327, 22.972], [6.488, 0.074, 24.074], [5.344, 8.824, 24.498], [7.783, 1.823, 24.443], [4.935, 8.817, 19.128], [10.317, 8.991, 19.153], [10.596, 5.322, 24.496], [2.485, 3.574, 22.488], [6.1, 7.068, 18.832], [9.152, 1.821, 22.972], [9.152, 5.322, 22.971], [5.342, 1.828, 24.499], [9.098, 0.237, 18.825], [1.13, 1.808, 20.109], [8.381, 8.184, 12.817], [10.263, 3.57, 22.687], [11.196, 7.161, 18.943], [3.902, 1.827, 22.971], [7.735, 0.074, 22.487], [4.134, 5.322, 17.088], [6.487, 3.576, 24.075], [10.61, 1.82, 18.21], [7.733, 3.576, 22.488], [1.249, 5.202, 20.578], [2.485, 0.077, 22.486], [10.264, 7.073, 22.684], [7.362, 7.041, 20.472], [1.246, -0.134, 18.431], [1.19, 8.963, 20.652], [7.603, 0.151, 20.337], [6.385, 3.885, 18.574], [5.014, 7.076, 22.685], [10.595, 8.822, 24.498], [2.398, 0.183, 20.405], [8.99, 5.763, 17.319], [4.936, 5.334, 19.139], [3.822, 0.248, 18.94], [2.81, 3.343, 16.779], [4.201, 8.984, 17.194], [5.659, 8.35, 15.084], [3.482, 7.082, 18.864], [0.37, 10.182, 11.173], [6.666, 1.886, 16.966], [10.296, 5.17, 19.023], [7.832, 0.125, 16.904], [0.804, 6.484, 16.293], [1.445, 8.562, 13.681], [7.93, 3.636, 16.948], [2.827, 7.362, 16.668], [7.556, 9.322, 15.204], [7.914, 1.345, 14.069], [3.595, 6.682, 11.841], [2.1, 9.189, 15.735], [8.85, 5.428, 20.646], [9.889, 1.479, 14.482], [4.136, 6.796, 15.005], [3.831, 3.412, 18.825], [10.809, 5.51, 14.316], [3.871, 4.47, 12.646], [1.636, 6.197, 11.972], [8.757, 1.821, 20.943]]}, "run_times": ["melt and quench of 2 cells with the learned potential PET-MAD, 64 runs (168 atoms): 2,308 to 5,326 s each on 4 vCPUs (AMD EPYC, Intel Xeon).", "r²SCAN relaxation, 125 runs (168 atoms): 147 to 1,434 s each on 16 vCPUs (AMD EPYC, Intel Xeon).", "HSE06 single point, 4 runs (168 atoms): 546 to 1,213 s each on 16 vCPUs (AMD EPYC, Intel Xeon)."]}